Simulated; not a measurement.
{"formula": "HgNiCl5", "space_group": "C2/c", "property": "magnetic ground state among collinear orders", "method": {"name": "r²SCAN+U+rVV10 (U = 2.4 eV on Ni)", "program": "dft", "known_error": "On oxides and halides with a U in our tests, it told rightly whether a magnet has a net moment or is an antiferromagnet in 158 of 184, missed measured ordered moments by 0.3 μB on average, and gave an order to 10 of 11 that really have none. Its competing phases and elements may have used any of our builds. Put on one zero, their energies agreed within 0.13 meV per atom in nine of ten, but about one magnetic run in fifty ended in another state."}, "notes": ["The moments are spins alone, and a site's is that within a sphere whose radius is about 0.4 of its atom's shortest bond.", "A label such as Cl2 counts that element's sites, in the structure's order.", "The values with spin–orbit coupling rest on a further run, with no atom moved and the spins started along c. All the others leave it out.", "In our tests on five chlorides and bromides, the gap in r²SCAN with a U was up to 1.5 eV too narrow."], "caution": "Some of these results are doubtful; see the notes after them.", "structure": {"cell": {"a": 9.118, "b": 7.851, "c": 9.496, "beta": 109.76}, "sites": [["Hg", "4e", 0, 0.0688, 0.25], ["Ni", "4c", 0.25, 0.25, 0], ["Cl", "4e", 0, 0.7495, 0.25], ["Cl", "8f", 0.1, 0.323, 0.1312], ["Cl", "8f", 0.2122, -0.0245, 0.0276]], "relaxed_in": "r²SCAN+U+rVV10 (U = 2.4 eV on Ni)", "starting_structure": "a calculated one from the Alexandria database"}, "values": {"magnetic_order": "antiferromagnetic", "kind_of_order_is_decided_in_this_method": true, "net_moment_μB_per_formula_unit": 0.0, "site_moments_μB": {"Ni": [1.15, -1.15], "Cl2": [0.05, -0.05], "Cl3": [0.05, -0.05]}, "with_spin_orbit": {"sizes_of_spin_moments_μB": {"Ni": 1.15}}, "without_it_on_the_same_k_points": {"sizes_of_spin_moments_μB": {"Ni": 1.15}}, "list_of_orders": [{"order": "the ground state's order (spins opposed in all of the Ni–Ni pairs at 5.45 Å and none at 6.01 Å)", "energy_meV_per_magnetic_atom": -37}, {"order": "spins opposed in all of the Ni–Ni pairs at 5.45 Å and all at 6.01 Å", "energy_meV_per_magnetic_atom": -37}, {"order": "spins opposed in half of the Ni–Ni pairs at 5.45 Å and none at 6.01 Å", "energy_meV_per_magnetic_atom": -18.8}, {"order": "spins opposed in half of the Ni–Ni pairs at 5.45 Å and all at 6.01 Å", "energy_meV_per_magnetic_atom": -18.6}, {"order": "parallel spins", "energy_meV_per_magnetic_atom": 0}]}, "ground_state": {"method": "r²SCAN+U+rVV10", "program": "dft", "energy_above_hull_meV_per_atom": 144}, "notes_on_the_results": {"notes": ["By their coarse meshes of k-points, the list's energies can be several meV off.", "The crystal's relaxation moved far from the starting structure.", "Spins are opposed in all of the Ni–Ni pairs at 5.36 Å and in none at 6.02 Å. The spins form alternating (001) layers, 4.5 Å apart. The pairs that Cl bridges at over 140° are Ni–Cl–Ni at 5.36 Å (180°), all opposed.", "This is the lowest state found from 13 collinear starts. The list's distances and energies, per Ni, are from rougher runs with fewer k-points, on the structure relaxed from parallel spins. With the two compared states relaxed and with the full k-points, this state lies 41 meV per Ni below parallel spins. The list leaves out further states, from −17.8 up. In the list, the state at 0 is a metal.", "The electrons with a U may settle in several states, and this is the lowest that a search found in this cell."]}}